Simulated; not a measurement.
{"formula": "BeP2", "space_group": "C2/c", "property": "Seebeck coefficient against doping and temperature", "of": {"carriers": "electrons"}, "method": {"name": "Boltzmann equation at a constant relaxation time, on HSE06's bands with spin–orbit coupling, as our own script fitted them to its levels and r²SCAN's", "program": "The DFT code and BoltzTraP2 26.3.1", "known_error": "In our only tests with gaps over 1 eV in r²SCAN, on three oxides and TiCoSb, whose gaps reach 2.2 eV, it fell short of all 14 measured coefficients, typically by a third."}, "notes": ["BoltzTraP2 interpolated the bands from 466 k-points that symmetry leaves distinct, and misses further points near the edges by about 3 meV.", "Each mass is that of one parabolic band with as many electrons and the same conductivity or Seebeck coefficient.", "The values without an axis are for grains of all orientations side by side. In so low a symmetry the axes are the conductivity's principal ones, which are found anew at each doping and temperature.", "While one sign of carrier conducts, the coefficient depends on how the relaxation time changes with energy, and not on its length. The second set of values has scattering in proportion to the density of states, which in doped crystals missed measurements by more, nearly always falling short, and sometimes had the wrong sign.", "The highest power factor is sought among the dopings of 10¹⁷ to 10²¹ per cm³ that give the coefficient the carriers' own sign, and leave the Fermi level within 0.5 eV of the gap.", "Doping only moves the Fermi level in the static crystal's bands, which is crude at 10²¹ per cm³. Phonon drag and polarons are left out, and whether the crystal can be so doped or so heated isn't calculated."], "structure": {"cell": {"a": 10.04, "b": 10.04, "c": 7.923, "beta": 108.42}, "sites": [["Be", "8f", 0.0835, 0.1865, 0.0766], ["Be", "8f", 0.1703, 0.4394, 0.4268], ["P", "4e", 0, 0.0669, 0.25], ["P", "4e", 0, 0.5578, 0.25], ["P", "8f", 0.0807, 0.312, 0.5796], ["P", "8f", 0.166, 0.064, 0.9159], ["P", "8f", 0.2463, 0.3122, 0.2531]], "relaxed_in": "r²SCAN", "starting_structure": "a calculated one from the Materials Project"}, "values": {"net_doping_per_cm3": [1e+18, 1e+19, 1e+20, 1e+21], "seebeck_coefficient_microvolt_per_K": {"300 K": [-527, -331, -149, -50], "600 K": [-625, -428, -237, -92], "900 K": [-685, -487, -293, -124]}, "seebeck_coefficient_with_scattering_by_density_of_states_microvolt_per_K": {"300 K": [-472, -277, -103, -27], "600 K": [-561, -364, -174, -61], "900 K": [-621, -423, -231, -89]}, "seebeck_coefficient_by_axis_microvolt_per_K": {"best conducting": {"300 K": [-524, -327, -145, -51], "600 K": [-617, -419, -230, -95], "900 K": [-682, -485, -293, -131]}, "second": {"300 K": [-522, -326, -148, -56], "600 K": [-627, -430, -241, -98], "900 K": [-690, -492, -299, -129]}, "third": {"300 K": [-538, -341, -156, -43], "600 K": [-634, -436, -243, -81], "900 K": [-683, -485, -288, -110]}}, "conductivity_over_relaxation_time_1e18_per_ohm_m_s": {"300 K": [0.063, 0.63, 6.1, 44], "600 K": [0.056, 0.55, 5.4, 43], "900 K": [0.05, 0.49, 4.8, 42]}, "conductivity_over_relaxation_time_by_axis_1e18_per_ohm_m_s": {"best conducting": {"300 K": [0.075, 0.75, 7.1, 51], "600 K": [0.063, 0.63, 6.0, 49], "900 K": [0.054, 0.54, 5.3, 47]}, "second": {"300 K": [0.061, 0.61, 5.7, 44], "600 K": [0.053, 0.53, 5.1, 43], "900 K": [0.048, 0.48, 4.7, 42]}, "third": {"300 K": [0.053, 0.53, 5.4, 38], "600 K": [0.051, 0.51, 5.0, 37], "900 K": [0.046, 0.46, 4.5, 35]}}, "undoped_seebeck_coefficient_microvolt_per_K": {"900 K": 34}, "undoped_seebeck_coefficient_with_scattering_by_density_of_states_microvolt_per_K": {"900 K": 233}, "undoped_seebeck_coefficient_by_axis_microvolt_per_K": {"best conducting": {"900 K": 30}, "second": {"900 K": 86}, "third": {"900 K": -20}}, "undoped_conductivity_over_relaxation_time_1e18_per_ohm_m_s": {"900 K": 0.00094}, "undoped_conductivity_over_relaxation_time_by_axis_1e18_per_ohm_m_s": {"best conducting": {"900 K": 0.00097}, "second": {"900 K": 0.00096}, "third": {"900 K": 0.00088}}, "undoped_carriers_of_each_sign_per_cm3": {"900 K": 9100000000000000.0}, "fermi_level_above_the_conduction_band_bottom_eV": {"300 K": [-0.09, -0.03, 0.05, 0.22], "600 K": [-0.25, -0.13, 0.01, 0.21], "900 K": [-0.42, -0.24, -0.06, 0.19]}, "conductivity_mass_in_electron_masses": {"300 K": [0.45, 0.45, 0.46, 0.63], "600 K": [0.51, 0.51, 0.53, 0.65], "900 K": [0.57, 0.57, 0.58, 0.68]}, "seebeck_mass_in_electron_masses": {"300 K": [1.3, 1.3, 1.3, 1.7], "600 K": [1.4, 1.4, 1.4, 1.6], "900 K": [1.5, 1.5, 1.5, 1.6]}, "highest_power_factor_over_relaxation_time_1e10_W_per_m_K2_s": {"300 K": 14, "600 K": 39, "900 K": 66}, "doping_at_that_power_factor_per_cm3": {"300 K": 1e+20, "600 K": 5e+20, "900 K": 7e+20}, "seebeck_coefficient_at_that_power_factor_microvolt_per_K": {"300 K": -141, "600 K": -128, "900 K": -147}, "gap_of_these_bands_eV": 1.53}, "ground_state": {"method": "r²SCAN", "program": "dft", "energy_above_hull_meV_per_atom": 0, "magnetic_order": "none"}, "notes_on_the_results": {"notes": ["The bands are r²SCAN's, corrected by a fit to HSE06's own levels at 40 k-points. Near the edges the fit misses a point that is left out of it by about 3 meV, on average.", "The bands have a gap of 1.53 eV, against a gap of 1.04 eV in r²SCAN with spin–orbit coupling.", "Within 0.3 eV of their bottom, the conduction bands have minima at a point near k = (0.33, 0, 0.42) (2 valleys), at a point near k = (0, 0.37, 0) (2 valleys, 0.01 eV higher) and at Γ (one valley, shared by 2 bands, 0.13 eV higher). Here k is in the reciprocal axes of the conventional cell. Valleys with a barrier of under 15 meV between them count as one.", "The undoped values hang on the gap, and the coefficient above all on the assumption that electrons and holes have the same relaxation time. At 900 K they hold only for a perfect crystal, since a real one's defects can outnumber so few carriers. At 300 and 600 K the gap is too wide for the sums to give them.", "The remaining notes are on the crystal's structure and ground state.", "At its size, the gap in r²SCAN is typically 20 to 40% too narrow, by our tests, and can be under half the real one."]}, "run_times": {"this_property": ["r²SCAN+SOC single point with band energies, 8 runs (24 atoms, 32 k-points): from 19 s (bands at 6 k-points) to 4.7 min (bands at 96 k-points) on 16 vCPUs (AMD EPYC), summing to 14 min.", "Gaussian-process model of a hybrid's correction to the bands, 3 runs: 2 s each on 4 vCPUs (Intel Xeon), summing to 6 s.", "HSE06+SOC single point with band energies, 2 runs (24 atoms, 12 k-points, light settings): 24 min (bands at 15 k-points) and 29 min (bands at 19 k-points) on 16 vCPUs (AMD EPYC).", "BoltzTraP2, band interpolation and Boltzmann transport (24 atoms, 12 bands, 466 irreducible k-points): 13 s on 4 vCPUs (Intel Xeon).", "BoltzTraP2, band interpolation and search for valleys (24 atoms, 12 bands, 466 irreducible k-points): 11 s on 4 vCPUs (Intel Xeon).", "Together these used 18 vCPU-hours."]}}